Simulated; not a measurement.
{"step": "CH3C(CH2)OH* → CH3C(CH)OH* + H*", "face": "Ir(100)", "about": "Part of a network of reactions for the thermal atomic layer deposition of Ir on itself. The slab was cut from the crystal at rev-vdW-DF2's lattice (a = 3.859 Å), and is 7.7 Å thick, with its lowest 60% of atoms held. In rev-vdW-DF2 its surface energy is 22% above that of the lowest face that was tried, (111). In rev-vdW-DF2's tests of this slab with Cl, CO and an adatom, a finer k-mesh than the energies' moved an energy of adsorption by up to 0.009 eV (0.5%), a wider cell (where the site was the same) by 0.02 eV (0.9%), and more held layers by 0.06 eV (3.3%), where the percentages are of those energies' mean size. This face is as it was cut. A real clean Ir(100) takes on a denser, nearly hexagonal top layer, which many adsorbates undo, and which wasn't calculated.", "method": "Plane-wave PAW DFT in our DFT code. rev-vdW-DF2 made the structures and vibrations, from starts that learned potentials proposed, and r²SCAN+rVV10, optB88-vdW and RPBE are single points on those structures. optB88-vdW is close kin to rev-vdW-DF2, so their agreement shows little, and RPBE has no dispersion, so it binds large fragments too weakly. A star marks what is adsorbed. Each fragment is alone in its cell on a clean face, where a film that grows is crowded and rough. Energies are electronic, with no zero-point energy unless they say so. The slab is Ir80, with its lowest 48 atoms held, in a cell of 1.19 nm² by 25 Å, with a dipole correction. Its k-mesh is 2×2 shifted for structures and 3×3 shifted for energies, which are extrapolated from a Gaussian smearing of 0.2 eV. Each energy had a search for lower electronic states. rev-vdW-DF2's also tested for a magnet, and the other methods have spin only where it found one. Wavenumbers are with the slab held still, so by the reduced mass the stretch of a bond to one of its atoms is too low, by up to about half where that atom is much the lighter. Reactants and products are each at their lowest found, and apart, from runs that aren't among those timed here. Free molecules and solids were relaxed in rev-vdW-DF2 too, in cells and meshes of their own, and each method has one cutoff for them and the slab. Atoms count as bonded within 1.22 times the sum of their covalent radii plus 0.1 Å, and hollows of different stacking aren't told apart.", "search": "The learned potential PET-MAD began 18 scans and 40 guesses with the bonds half made, and refined the lowest, which it also tried at 24 other places. Another learned potential climbed from 32 copies of the lowest tops. DFT tried 2 of the lowest paths, and a lower one may exist. Moves between sites and conformers are taken to be faster than the step. One calculator jumped between all these structures, which is the likely cause of any warning on its trajectory's energy.", "known_errors": ["Against 15 barriers of small molecules on Ru, Rh, Ir and NiAl, derived from measurements (three are those of functionals that match molecular beams, one of them RPBE), the mean absolute error was 0.41 eV (46% of the mean size) in rev-vdW-DF2, 0.50 (55%) in r²SCAN+rVV10, 0.35 (39%) in optB88-vdW and 0.16 (18%) in RPBE. On average rev-vdW-DF2 put the 7 from the gas 0.56 eV (77%) too low, the 5 splittings on the surface 0.29 eV (31%) too low and the 3 recombinations 0.28 eV (22%) too high. In rev-vdW-DF2, 29 differences between them of over 0.2 eV (0.87 on average) were 58% off, and 86% had the right sign. So rev-vdW-DF2 missed our pass mark (0.2 eV and 25%, with differences under 50% off and 85% right in sign). RPBE met it. Trends between faces are barely tested. No measured case had a halogen, a precursor or a large ligand, or was on Mo or a silicide.", "A random 162 steps were searched again on PET-MAD alone, about three times as hard and from another seed. In rev-vdW-DF2 its top was over 0.1 eV lower (about 14% of a typical barrier) in 24, and that much higher in 11. Only 10 of the lower ones were converged saddles that lead to the products, and those were at most 0.5 eV lower.", "As a test of the program alone, VASP made r²SCAN+rVV10 single points on the same structures for 1099 steps of smaller fragments without spin. Its barriers differed from our DFT code's by a mean 0.004 eV (0.6% of their mean size), and by at most 0.03."], "outcome": "The top is a saddle that was converged on DFT's forces, with a negative curvature along its mode. DFT relaxations from its two sides gave the structures before and after it. Those could stop at 0.05 eV/Å, so either may be a shelf and no true minimum.", "top_above_the_reactants_eV": {"rev-vdW-DF2": 0.32, "r²SCAN+rVV10": 0.27, "optB88-vdW": 0.41, "RPBE": 0.41, "range": "0.14 eV, 40% of their mean size (0.14 eV without RPBE)"}, "top_above_the_free_molecule_eV": {"rev-vdW-DF2": -1.51, "r²SCAN+rVV10": -1.88, "optB88-vdW": -1.38, "RPBE": -0.2, "range": "1.68 eV, 135% of their mean size (0.50 eV without RPBE)", "signs": "agree"}, "reaction_energy_eV": {"rev-vdW-DF2": -0.33, "r²SCAN+rVV10": -0.42, "optB88-vdW": -0.24, "RPBE": -0.23, "range": "0.19 eV, 62% of their mean size (0.18 eV without RPBE)", "signs": "agree"}, "rates": {"about": "By transition-state theory, at kT/h over the highest in free energy of the top and the two sides, with no tunnelling, diffusion or count of equivalent paths. Where two fragments meet, a constant is per site, and is to be multiplied by both coverages. The adsorbate's atoms vibrate harmonically on a rigid slab, with imaginary modes and those under 50 cm⁻¹ raised to that, which understates the entropy of what is loosely bound.", "°C": [200, 300, 400], "forward": {"rev-vdW-DF2_zero_point_change_to_the_top_eV": -0.13, "rev-vdW-DF2_prefactor_over_the_top_at_300_°C_per_s": "4.0e+12", "log10_rate_constant_per_s": {"rev-vdW-DF2": [10.6, 11.0, 11.3], "r²SCAN+rVV10": [11.1, 11.4, 11.6], "optB88-vdW": [9.6, 10.2, 10.6], "RPBE": [9.6, 10.2, 10.6], "range": [1.5, 1.2, 1.0], "range_without_RPBE": [1.5, 1.2, 1.0]}}, "backward": {"rev-vdW-DF2_zero_point_change_to_the_top_eV": 0.01, "rev-vdW-DF2_prefactor_over_the_top_at_300_°C_per_s": "9.3e+12", "log10_rate_constant_per_s": {"rev-vdW-DF2": [6.0, 7.3, 8.1], "r²SCAN+rVV10": [5.5, 6.8, 7.8], "optB88-vdW": [6.0, 7.2, 8.1], "RPBE": [6.1, 7.3, 8.2], "range": [0.6, 0.5, 0.4], "range_without_RPBE": [0.5, 0.5, 0.3]}}, "from_the_gas": {"about": "Of an ideal gas that is trapped at every collision, and then either leaves or takes this step, on 15 sites a nm².", "collisions_per_site_and_s_at_10_Pa": [11000.0, 9600.0, 8900.0], "log10_chance_per_collision": {"rev-vdW-DF2": [0.0, 0.0, 0.0], "r²SCAN+rVV10": [0.0, 0.0, 0.0], "optB88-vdW": [0.0, 0.0, 0.0], "RPBE": [-2.7, -3.1, -3.4], "range": [2.7, 3.1, 3.4], "range_without_RPBE": [0.0, 0.0, 0.0]}}}, "in_rev-vdW-DF2": {"apart": {"CH3C(CH2)OH*": "C to 1 Ir (×2); O to 1 Ir", "CH3C(CH)OH*": "C to 2 Ir; C to 1 Ir; O to 1 Ir", "H*": "H to 2 Ir"}, "along_the_path": {"before": {"eV_against_the_top_on_the_structures_mesh": -0.32, "parting_C1–H3_Å": 1.1, "bonded": "C to 1 Ir (×2); O to 1 Ir"}, "top": {"eV_against_the_top_on_the_structures_mesh": 0.0, "parting_C1–H3_Å": 1.52, "bonded": "C to 2 Ir; H to 1 Ir; C to 1 Ir; O to 1 Ir"}, "after": {"eV_against_the_top_on_the_structures_mesh": -0.65, "parting_C1–H3_Å": 2.94, "bonded": "C to 2 Ir; H to 2 Ir; C to 1 Ir; O to 1 Ir"}}, "at_the_top": {"bonds_to_the_slab_Å": {"C1–Ir(s)": [2.06, 2.24], "H3–Ir(s)": [1.66], "C4–Ir(s)": [2.14], "O9–Ir(s)": [2.22]}, "own_bonds_Å": {"C1–C4": 1.51, "C4–C5": 1.52, "C4–O9": 1.49}, "bader_charge_e": -0.2, "bader_charges_e": {"C1": -0.23, "C4": 0.27, "C5": 0.02, "O9": -0.98}, "work_function_eV": {"clean": 5.81, "with_it": 5.01}, "d_band_centre_of_the_bonded_atoms_when_clean_eV": -2.02, "largest_move_of_a_slab_atom_Å": 0.14, "wavenumbers_cm-1": "793i 127 159 198 240 265 298 398 458 494 571 639 680 708 901 945 1015 1033 1051 1157 1246 1348 1418 1427 1935 2915 2952 2996 3028 3493", "structure_Å": "C1 0.00 0.00 1.63; H2 0.68 -0.15 2.48; H3 0.20 1.51 1.76; C4 -1.45 -0.32 1.90; C5 -1.66 -1.24 3.09; H6 -1.09 -2.17 2.95; H7 -2.72 -1.51 3.20; H8 -1.31 -0.75 4.02; O9 -2.17 0.95 2.15; H10 -3.10 0.73 2.35; Ir(s) 0.49 -1.19 0.03; Ir(s) 0.47 1.60 0.13; Ir(s) -2.22 -1.14 0.08; Ir(s) -2.33 1.65 0.04"}}, "notes": ["No barrier was sought between the gas and its adsorbed state."], "run_times": ["a search for a fragment's poses with the learned potential PET-MAD (90 atoms): 778 s on 16 vCPUs (Intel Xeon).", "a search for a step's saddles with the learned potential PET-MAD (90 atoms): 1,456 s on 16 vCPUs (Intel Xeon).", "rev-vdW-DF2 search for a saddle and its ends in our DFT code, with the learned potential PET-MAD choosing the steps (90 atoms): 821 s on 16 vCPUs (AMD EPYC).", "rev-vdW-DF2 relaxation of a slab in our DFT code (80 atoms): 58 s on 16 vCPUs (Intel Xeon).", "rev-vdW-DF2 single point on a slab in our DFT code, with a search for lower electronic states, 3 runs (80 to 90 atoms): 29 to 641 s each on 16 vCPUs (AMD EPYC).", "r²SCAN+rVV10 single point on a slab in our DFT code, with a search for lower electronic states, 2 runs (80 to 90 atoms): 193 to 1,162 s each on 16 vCPUs (AMD EPYC, Intel Xeon).", "optB88-vdW single point on a slab in our DFT code, with a search for lower electronic states, 2 runs (80 to 90 atoms): 49 to 205 s each on 16 vCPUs (AMD EPYC, Intel Xeon).", "RPBE single point on a slab in our DFT code, with a search for lower electronic states, 2 runs (80 to 90 atoms): 56 to 73 s each on 16 vCPUs (AMD EPYC).", "searches for saddles and their ends with a learned potential, and not DFT (90 atoms): 15 s on one shared H100.", "rev-vdW-DF2 force constants of an adsorbate by finite differences in our DFT code, 2 runs (90 atoms): 827 to 928 s each on 16 vCPUs (AMD EPYC, Intel Xeon)."]}